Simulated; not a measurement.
{"formula": "BaB2Se4", "space_group": "Cc", "property": "point defect", "of": {"defect": "interstitial B"}, "method": {"name": "r²SCAN+rVV10 supercell at one k-point, searched from several starting structures in PBEsol, corrected for its size, and set against HSE06's band edges", "program": "VASP 6.6.1, with our DFT code for the band edges and the permittivity, and pydefect 0.10.1 for the correction"}, "notes": ["Charges from +3 to −1 were calculated, in a supercell of 56 atoms whose images lie 11.7 Å apart. There, at one mean-value k-point, away from Γ, VASP relaxed nine defect structures with PBEsol, and then, with r²SCAN+rVV10, the best at each charge that the defect held. A relaxation stops, often at its first step in the second functional, once it is predicted to gain under 4 meV more in the first or 8 meV in the second, and that gain is counted. One that runs out of steps may have up to 50 meV left. The size correction (after Kumagai and Oba) uses a static permittivity of 9.0 to 10.7 by axis.", "Each charge's spin was chosen at a k-point that splits degenerate levels, and in PBEsol unless another came close there, so a higher one may be the true one. Only its likeliest places were calculated, so a lower one may have been missed. Only the nearest neighbours are listed, so longer bonds may be left out.", "The remaining notes are on the crystal's structure and ground state.", "The gap in r²SCAN+rVV10 is typically 20 to 30% too narrow, by our tests."], "caution": "Some of these results are doubtful; see the notes after them.", "values": {"stable_charges": null, "transition_levels": null, "formation_energy_with_fermi_level_at_valence_band_top_eV": null, "formation_energy_with_fermi_level_in_mid_gap_eV": null}, "structure": {"cell": {"a": 6.927, "b": 16.517, "c": 6.38, "beta": 112.34}, "sites": [["Ba", "4a", 0, 0.1556, 0], ["B", "4a", 0.0821, 0.4798, 0.9101], ["B", "4a", 0.3109, 0.1352, 0.588], ["Se", "4a", 0.105, 0.2191, 0.5301], ["Se", "4a", 0.2712, 0.4854, 0.7311], ["Se", "4a", 0.3088, 0.0475, 0.7906], ["Se", "4a", 0.4904, 0.1399, 0.4133]], "relaxed_in": "r²SCAN+rVV10", "starting_structure": "a guess, made by putting other elements into another crystal's structure, and relaxing or resizing it with learned potentials"}, "ground_state": {"method": "r²SCAN+rVV10", "program": "our DFT code", "energy_above_hull_meV_per_atom": 0, "magnetic_order": "none"}, "notes_on_the_results": {"notes": ["The band edges are HSE06's, by our DFT code, 2.9 eV apart. Aligned by the mean electrostatic potential, HSE06's valence-band top lies 0.29 eV below r²SCAN+rVV10's, and its conduction-band bottom 0.24 eV above r²SCAN+rVV10's, whose gap is 2.39 eV with the supercell's settings. Unless it is said below, a deep level stays put while those edges move, so its depth changes by that edge's shift.", "The defect's levels aren't settled, since at a charge of +3 the whole cell rearranged. Started from the same rearrangement, the perfect supercell gains nothing that matters in PBEsol, so the rearrangement is the defect's own, and reaches too far for this cell.", "The study goes on without counting those runs of the defect, so none of the numbers below is settled. That leaves no calculated state at a charge of +3, though one there may be stable. It may lie far lower, so any formation energy below may be far too high, and any charge beyond those that were calculated is a guess. As the Fermi level rises through the gap, the defect's charge goes from +2 to 0, then −1. (+2/0) lies 1.07 eV above the valence-band top and 1.86 eV below the conduction-band bottom. It takes more than one electron at once (negative U), and there the charge +1 lies 0.64 eV higher. (0/−1) lies 2.48 eV above the valence-band top and 0.44 eV below the conduction-band bottom.", "At a charge of +2, with one unpaired electron and 58% of the atoms' spin on one B, it has 3 Se at 2.02 Å, and one Ba atom has moved 0.9 Å away from it. At a charge of 0, with one unpaired electron and 51% of the atoms' spin on one B, it has 1 B at 1.64 Å, and one Se atom has moved 0.9 Å away from it. At a charge of −1, it has 1 B at 1.67 Å, and one Se atom has moved 0.8 Å away from it.", "Formation energy, not settled: 3.33 eV with the Fermi level in mid-gap (1.20 eV at the valence-band top and 2.89 eV at the conduction-band bottom), under the conditions of growth that favour the defect most, with a chemical potential, counted from the element at 0 K, of −0.31 eV for B, in equilibrium with solid BSe from our own calculations and solid Ba₇B₄Se₁₃ from the Materials Project. Under the conditions that favour it least, it costs 0.08 eV more.", "At a charge of −1 the defect can capture a hole from the valence-band top, which frees 2.48 eV. Its luminescence isn't settled, since its levels aren't, so these numbers are only for information. The atoms then move, by 12.9 amu^½ Å in mass-weighted distance, and give 0.92 eV to phonons, so the emission peaks at 1.56 eV. Of that relaxation, 0.15 eV is the correction for the cell's size, mostly for the ions' polarisation beyond it. The motion and its forces are only those within the cell. By the forces that set off that motion, the phonons' mean energy is 36 meV, and so the Huang–Rhys factor is 25. That makes the band 0.43 eV wide at half its height in the cold, and 0.55 eV at 300 K. The two states' parabolas cross 0.67 eV up, which is the classical barrier to capture without light. Any error in HSE06's gap passes into these energies.", "At a charge of +3 at least one starting structure didn't settle, or rearranged the whole cell, and is left out.", "These further numbers aren't settled. A state at a charge of +3 isn't counted, since the whole cell rearranged. If it is counted, then by r²SCAN+rVV10's own states, at +3, +2, +1, 0 and −1, (+3/+2) lies 0.83 eV above the valence-band top."], "on_the_method": {"known_error": "This sort of defect wasn't checked systematically, but donors' levels deeper than 0.1 eV were 0.4 eV from measured ones on average, and anion vacancies' 0.6 eV; formation energies were 0.5 eV off for Schottky and Frenkel pairs, nearly all in halides, and a like calculation of neutral oxygen vacancies was 0.8 eV off."}}, "run_times": {"this_property": ["Our DFT code, r²SCAN single point, 2 runs (14 atoms): 16 s (32 k-points) and 33 s (120 k-points) on 4 vCPUs (AMD EPYC).", "Our DFT code, r²SCAN single point with band energies (14 atoms, 32 k-points, bands at 80 k-points): 21 s on 16 vCPUs (AMD EPYC).", "Our DFT code, r²SCAN single point with band energies, 2 runs (14 atoms, 32 k-points): 22 s (bands at 15 k-points) and 26 s (bands at 25 k-points) on 4 vCPUs (AMD EPYC).", "Our DFT code, HSE06 single point with band energies (14 atoms, 32 k-points, bands at 3 k-points): 2.9 min on 16 vCPUs (AMD EPYC).", "Our DFT code, r²SCAN single point with band energies (14 atoms, 60 k-points, bands at 4 k-points): 22 s on 4 vCPUs (AMD EPYC).", "Our DFT code, r²SCAN DFPT Γ-point phonons, permittivity and Born charges with their ground state (14 atoms, 48 k-points, further k-points of its own for the field's response): 75 s on 16 vCPUs (AMD EPYC).", "pydefect, finite-size charge corrections, 12 runs: 2 s each on 4 vCPUs, summing to 24 s.", "Its runs, timed or not, include those on the perfect crystal, and any on an element, but not those behind its hull of competing phases."]}}